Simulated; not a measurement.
{"property": "binding of a point defect to a dislocation", "host": "SiC", "host_structure": "4H", "dislocation": "threading edge (a-type) dislocation", "burgers_vector": "1/3⟨11-20⟩, 3.08 Å long", "line": "[0001]", "glide_plane": "{1-100}", "form": "a bonding from a further search", "defect": "C vacancy", "series": ["Substitutes for C, and its vacancy, at the threading edge (a-type) dislocation in 4H-SiC, by defect", "C vacancy at the dislocations of 4H-SiC, by dislocation"], "definition": "The defect's energy in the perfect crystal less that at its best place found at the core, each over the same cell without it, so that a positive value means attraction. The defect is defined by the atoms added and removed, and may take any shape. The main value has the Fermi level at the middle of each method's own gap, and on each side the charge that HSE06 makes stable there, among those found. The cores' own bands keep their filling.", "cell": "A periodic cell of 480 atoms, 10.1 Å long along the line, has two straight dislocations of opposite sign. Each lies 14 Å from the nearest other, and the cell was strained to cancel its mean stress, except along the line. One dislocation takes the defect.", "method": "Plane-wave PAW DFT in our DFT code, at 0 K, with no vibrations or spin–orbit coupling. Every run has a cutoff of 330 eV (the middle of its fade, and below the program's default for many elements) and Gaussian smearing of 0.01 eV. r²SCAN relaxed the structures, at its own lattice. The values in HSE06 and a dielectric-dependent r²SCAN hybrid (15.1% exact exchange, which is 1/ε∞ in r²SCAN) are single points on those. Each supercell's energy follows our DFT code's search for lower electronic states, magnetic ones included. The reference is a perfect supercell of 480 atoms with the same length along the line. Forces are under 0.02 eV/Å, at the k-point (¼, ¼, ¼). Charged cells have Kumagai and Oba's correction, with r²SCAN's static permittivity (a mean of 10.0), and the two cells are aligned by the potential at the atoms farthest from the cores. A charge counts only where our own test finds its carriers bound to the defect, and not spread through the cell or along a core. A carrier that only a hybrid's own relaxation would trap is missed.", "search": "At the core the learned potential PET-MAD made 75 relaxations, from unlike sites and from random leaps. At each charge of the main search another learned potential relaxed 55 starts. In 128 more in all, a neighbour had filled the vacancy. DFT relaxed 19 structures: the lowest of those and some sites picked for their strain or bonding, and at other charges its own lowest and some with a bond opened. The perfect crystal was searched likewise, with 17 in DFT.", "known_errors": "This kind of calculation missed its small check against measurements. In Si, r²SCAN binds neutral O 44% and neutral B 90% more strongly than measured, and neutral Au 53% more weakly, though measurements average over sites. A weaker check of sites, mostly against images of nitride alloys, passed with 9 of 10: in eight cases in GaN, AlN and diamond (four from one experiment) r²SCAN puts the solute on the observed side of the core, as its size alone would, and in GaN it picks the dislocation that gathers more Al, but not the one that gathers more Mg. Binding energies in other hosts, and the charge levels, are unchecked. In 15 repeats, a cell with 1.8 times the atoms changed r²SCAN's binding by 0.025 eV (3%) on average, and by up to 0.08 eV (20%) for a charged dopant in GaAs. In 5, a longer line changed it by 0.016 eV (1%) on average. In 29 random cases, two searches from different seeds, one twice as wide and neither with exchanges of atoms, gave main values within 0.05 eV in 25. For a vacancy and an interstitial in SiC they differed by 0.6 and 0.7 eV (19 and 66%). In 6 cases the energy at some charge differed by over 0.1 eV, so the other charges and the levels are less sure. On 67 bindings in 14 semiconductors, r²SCAN in VASP differed by 0.024 eV (2%) on average, and at most by 0.18 eV (43%), for Cu in InP. That leaves out five in which VASP ended in another spin state, and those in which it gave no value. In 58 tests of r²SCAN, PBEsol and RPBE on small cells, these settings gave forces within 0.5% of those at 600 eV with the default cores.", "doubts": ["Some of these results are doubtful; see the notes after them."], "charge": {"at_the_core": 0, "in_the_perfect_crystal": 2}, "binding_energy_eV": {"r²SCAN": 5.35, "HSE06": 5.16, "dielectric-dependent r²SCAN hybrid": 5.31}, "agreement": "All find attraction. They span 0.19 eV, or 4% of their mean size.", "by_charge": {"+2": {"r²SCAN at the core": "3 Si at 1.64–1.90 Å from the defect's middle, 0.0 μB", "r²SCAN in the perfect crystal": "4 Si at 2.00–2.05 Å from the defect's middle, 0.0 μB", "binding_eV": {"r²SCAN": 3.52, "HSE06": 3.49}}, "+1": {"r²SCAN at the core": "3 Si at 1.62–2.02 Å from the defect's middle, 1.0 μB", "r²SCAN in the perfect crystal": "4 Si at 1.91–1.95 Å from the defect's middle, 1.0 μB", "binding_eV": {"r²SCAN": 4.63, "HSE06": 4.7}}, "0": {"r²SCAN at the core": "3 Si at 1.61–1.98 Å from the defect's middle, 0.0 μB", "r²SCAN in the perfect crystal": "4 Si at 1.83–1.85 Å from the defect's middle, 0.0 μB", "binding_eV": {"r²SCAN": 5.35, "HSE06": 5.35}}, "−1": {"r²SCAN at the core": "3 Si at 1.59–1.94 Å from the defect's middle, 1.0 μB, but not stable while the clean core is neutral, so the core itself may hold these carriers", "r²SCAN in the perfect crystal": "4 Si at 1.55–1.87 Å from the defect's middle, 1.0 μB"}, "−2": {"r²SCAN at the core": "3 Si at 1.58–1.95 Å from the defect's middle, 0.0 μB, but not stable while the clean core is neutral, so the core itself may hold these carriers", "r²SCAN in the perfect crystal": "4 Si at 1.18–1.87 Å from the defect's middle, 0.0 μB"}}, "charge_levels": {"about": "Transitions between the charges that count, in eV above the perfect crystal's valence edge, so with no shallow, hydrogen-like ones. HSE06 has only the charges that r²SCAN makes stable, or nearly so, in or near its gap, at the core or in the crystal. The core's are given only within the window in which the clean core stays neutral, as judged by the clean array's bands and by opening or forming a bond to trap two carriers, with like trials of one. Here it's narrowed by a deeper trap, which separate runs found by relaxing a guest's charged form without the guest.", "r²SCAN": {"crystal's_gap": 2.61, "in_the_perfect_crystal": {"+2/+1": 1.2, "+1/0": 1.4, "0/−1": 2.29, "−1/−2": 2.34}, "window": [0.69, 1.22], "at_the_core": "none found", "binding_eV_with_the_Fermi_level_at_the_window's_ends": [4.12, 5.16]}, "HSE06": {"crystal's_gap": 3.14, "in_the_perfect_crystal": {"+2/+1": 1.64, "+1/0": 1.69, "0/−2": 2.75}, "window": [0.97, 1.71], "at_the_core": {"+1/0": 1.03}, "binding_eV_with_the_Fermi_level_at_the_window's_ends": [4.02, 5.35]}}, "by_place": {"about": "r²SCAN's binding at each unlike place that it relaxed, with the charge 0 there and in the perfect crystal. It leaves out 1 where the defect didn't hold that charge or the other dislocation changed, which may be lower. The crystal has hexagonal and cubic sites, and the reference is the lower, so a place of the other sort includes their difference.", "columns": ["x from the core's middle (Å)", "y", "the clean site's volume (% over the crystal's)", "nearest atoms", "binding (eV)"], "rows": [[0.3, 1.9, 17.8, "3 Si at 1.61–1.98 Å from the defect's middle", 5.35], [-1.8, 0.1, 29.2, "3 Si at 1.72–2.06 Å from the defect's middle", 4.15], [1.2, -1.0, 35.0, "3 Si at 1.81–2.06 Å from the defect's middle", 3.84], [-0.4, 1.2, -4.9, "3 Si + 1 C at 1.75–1.97 Å from the defect's middle", 2.85]]}, "structures_in_r²SCAN": {"about": "Of the main states. Atoms are given in Å from the middle of the defect, with z along the line, and at the core y normal to {1-100}. The crystal's nearest neighbours are 1.89 Å apart.", "clean_core": {"period_ang": 10.08, "in_10.08_ang_of_line": {"rings_of_3_4_5_or_7_atoms": {"4": 1, "5": 2, "7": 2}, "atoms_without_their_four_usual_neighbours": {"C bonded to 1 C and 3 Si": 2, "C bonded to 3 Si": 3, "Si bonded to 3 C": 3, "Si bonded to 3 C and 1 Si": 2}}, "shortest_and_longest_bonds_ang": {"Si–C": [1.74, 2.07], "Si–Si": [2.21, 2.21], "C–C": [1.63, 1.63]}, "least_and_greatest_bond_angle_deg": [81, 135]}, "at_the_core": {"ang_from_the_core's_middle": 2.0, "side": "the extra half-plane's (compressed)", "clean_site's_Voronoi_volume_percent_over_the_crystal's": 17.8, "clean_site's_neighbours": {"Si": 3}, "electron's_potential_energy_at_the_clean_site_over_the_far_atoms'_eV": 0.91, "nearest_atoms": "3 Si at 1.61–1.98 Å from the defect's middle", "ang_off_its_site": 0.0, "host_atoms_that_moved_over_0.3_bonds": 0, "moment_added_to_the_cell_muB": 0.0, "atoms": ["Si -1.19 0.88 0.65", "Si 1.33 0.85 0.66", "Si 0.05 -0.17 -1.97", "C -2.57 -0.18 0.00", "C 2.69 -0.24 0.02", "C 0.53 -2.76 0.11", "C -1.41 2.59 0.00", "Si -2.18 -1.89 0.66", "C -1.34 0.86 -2.52", "C -1.34 0.88 2.51", "C 1.53 2.56 0.00", "C 1.47 0.83 -2.53", "C 1.49 0.87 2.52", "Si 2.26 -2.00 0.66", "Si 0.54 -2.58 -1.73", "Si -2.68 -0.20 -1.90", "Si 2.79 -0.23 -1.87"]}, "in_the_perfect_crystal": {"nearest_atoms": "4 Si at 2.00–2.05 Å from the defect's middle", "ang_off_its_site": 0.0, "host_atoms_that_moved_over_0.3_bonds": 0, "moment_added_to_the_cell_muB": 0.0, "charge_correction_eV": 0.34, "atoms": ["Si 1.63 -0.94 0.67", "Si -1.64 -0.95 0.67", "Si 0.00 1.89 0.67", "Si 0.00 0.00 -2.05", "C 1.52 -2.66 -0.01", "C 3.06 0.01 -0.01", "C -3.06 0.01 -0.01", "C -1.54 2.65 -0.01", "C -1.52 -2.66 -0.01", "C 1.54 2.65 -0.01", "C -1.54 0.89 -2.50", "C 0.00 -1.78 -2.50", "C 1.54 0.89 -2.50", "C 1.53 -0.89 2.52", "C -1.53 -0.89 2.52", "C 0.00 1.77 2.52", "Si 0.00 0.00 3.15"]}}, "notes_on_the_results": {"doubts": ["In r²SCAN the clean cell would itself take up charge at that Fermi level, so the neutral line isn't the true reference there.", "The cell's two cores are bonded differently, and the defect's has more dangling bonds than the other, so a better rebuilt core would probably bind less."]}, "run_times": ["r²SCAN relaxation of the host alone in the dipole's cell, with a search for lower electronic states, in our DFT code (480 atoms): 604 s on 16 vCPUs (AMD EPYC).", "a search of a defect's sites and shapes, with the learned potential PET-MAD, 2 runs (480 atoms): 165 to 381 s each on 16 vCPUs (AMD EPYC, Intel Xeon).", "r²SCAN relaxation of the defect in the dipole's cell, with a search for lower electronic states, in our DFT code, 17 runs (479 atoms): 449 to 1,823 s each on 16 vCPUs (AMD EPYC, Intel Xeon).", "relaxations with a learned potential, and not DFT, 20 runs (479 atoms): 4 to 22 s each on one shared H100.", "r²SCAN relaxation of the defect in the dipole's cell, with a search for lower electronic states, in our DFT code, 2 runs (479 atoms): 24 to 31 s each on one H100.", "HSE06 single point of the defect in the dipole's cell, with a search for lower electronic states, in our DFT code, 5 runs (479 atoms): 25 to 29 s each on one H200.", "HSE06 single point of the host alone in the dipole's cell, with a search for lower electronic states, in our DFT code (480 atoms): 24 s on one H200.", "r²SCAN relaxation of carriers that the clean core traps, in the dipole's cell, with a search for lower electronic states, in our DFT code, 13 runs (480 atoms): 650 to 3,974 s each on 16 vCPUs (AMD EPYC, Intel Xeon).", "HSE06 single point of carriers that the clean core traps, in the dipole's cell, with a search for lower electronic states, in our DFT code, 2 runs (480 atoms): 26 to 27 s each on one H200.", "HSE06 single point of carriers that the clean core traps, in the dipole's cell, with a search for lower electronic states, in our DFT code, 4 runs (480 atoms): 965 to 1,802 s each on 16 vCPUs (AMD EPYC, AMD EPYC 9755, Intel Xeon).", "r²SCAN relaxation of the host after the guest has left, in the dipole's cell, with a search for lower electronic states, in our DFT code (480 atoms): 831 s on 16 vCPUs (Intel Xeon).", "dielectric-dependent r²SCAN hybrid single point of the defect in the dipole's cell, with a search for lower electronic states, in our DFT code (479 atoms): 32 s on one H200.", "dielectric-dependent r²SCAN hybrid single point of the host alone in the dipole's cell, with a search for lower electronic states, in our DFT code (480 atoms): 31 s on one H200.", "r²SCAN relaxation of the host alone in the perfect supercell, with a search for lower electronic states, in our DFT code (480 atoms): 204 s on 16 vCPUs (AMD EPYC).", "r²SCAN relaxation of the defect in the perfect supercell, with a search for lower electronic states, in our DFT code, 11 runs (479 atoms): 246 to 974 s each on 16 vCPUs (AMD EPYC).", "r²SCAN relaxation of the defect in the perfect supercell, with a search for lower electronic states, in our DFT code, 6 runs (479 atoms): 20 to 38 s each on one H100.", "HSE06 single point of the defect in the perfect supercell, with a search for lower electronic states, in our DFT code (479 atoms): 25 s on one H200.", "HSE06 single point of the host alone in the perfect supercell, with a search for lower electronic states, in our DFT code (480 atoms): 27 s on one H100.", "HSE06 single point of the defect in the perfect supercell, with a search for lower electronic states, in our DFT code, 4 runs (479 atoms): 23 to 28 s each on one H100.", "dielectric-dependent r²SCAN hybrid single point of the defect in the perfect supercell, with a search for lower electronic states, in our DFT code (479 atoms): 29 s on one H100.", "dielectric-dependent r²SCAN hybrid single point of the host alone in the perfect supercell, with a search for lower electronic states, in our DFT code (480 atoms): 33 s on one H100."]}